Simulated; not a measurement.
{"formula": "PbWO4", "space_group": "P2_1/c", "property": "band gap", "method": {"name": "HSE06, without phonons or spin–orbit coupling, but for the values that name the coupling", "program": "dft", "known_error": "In our tests on 25 oxides of early transition metals to which it gave 2 to 4 eV, HSE06 missed the measured gap, mostly an edge of absorption, by 0.4 eV on average, and was usually too wide."}, "notes": ["The change that spin–orbit coupling makes to the gap is from HSE06 made self-consistent with it.", "Coordinates of k are in the reciprocal axes of the conventional cell."], "structure": {"cell": {"a": 5.628, "b": 4.973, "c": 13.663, "beta": 107.93}, "sites": [["Pb", "4e", 0.1742, 0.1951, 0.1507], ["W", "4e", 0.3835, 0.2486, 0.4229], ["O", "4e", 0.0889, 0.1135, 0.353], ["O", "4e", 0.2722, 0.5416, 0.4829], ["O", "4e", 0.396, 0.0566, 0.5621], ["O", "4e", 0.4556, 0.1083, 0.814]], "relaxed_in": "r²SCAN", "starting_structure": "a measured one from the Crystallography Open Database"}, "values": {"band_gap_eV": 3.93, "gap_type": "indirect, but nearly direct", "valence_top_at": "zone-boundary point k = (0.5, 0, 0)", "conduction_bottom_at": "Γ", "least_direct_gap_eV": 3.95, "least_direct_gap_at": "zone-boundary point k = (0.5, 0, 0)", "band_gap_with_spin_orbit_eV": 3.75, "least_direct_gap_with_spin_orbit_eV": 3.78}, "measured": ["The measured optical gap is 3.75 eV, the position of a weak exciton band, at 6 K, from reflection spectra, on a single crystal, taken here to be of the form with space group P2_1/c (Itoh and Fujita, Physical Review B, 2000).", "A measured optical gap includes the effect of vibrations, which usually narrow it, by as much as 1 eV in the widest gaps. The exciton's binding lowers it too, and only some calculations include that. It can lie above a calculated one where the gap is indirect or forbidden, or where it is read from a Tauc plot, which depends on the kind of transition that is assumed."], "ground_state": {"method": "r²SCAN", "program": "dft", "energy_above_hull_meV_per_atom": 0, "band_gap_eV": 3.13, "band_gap_with_spin_orbit_eV": 2.98, "magnetic_order": "none"}, "run_times": {"this_property": ["HSE06 single point with band energies, 2 runs (24 atoms): 17 s (12 k-points, bands at 2 k-points) and 32 s (18 k-points, bands at 6 k-points) on 16 vCPUs (AMD EPYC).", "HSE06+SOC single point with band energies (24 atoms, 12 k-points, bands at 2 k-points): 73 s on 32 vCPUs (AMD EPYC).", "Together these used 52 vCPU-minutes."]}}